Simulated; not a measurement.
{"formula": "MgFe(CO3)2", "space_group": "P-1", "property": "band gap", "method": {"name": "HSE06, without phonons or spin–orbit coupling", "program": "dft", "known_error": "In our tests on 44 magnetic insulators of 3d metals, HSE06 missed the measured gap, mostly an edge of absorption, by 0.7 eV on average, and was usually too wide."}, "notes": ["Whether the gap is direct is judged in the zone of the magnetic cell, which is twice as large as the crystal's primitive cell and folds its bands.", "Excitations within a partly filled d shell can absorb light far below this gap.", "The remaining notes are on the crystal's structure and ground state.", "The crystal's structure is within 0.1 Å of space group R-3.", "r²SCAN+U can choose the wrong magnetic order, or give one to a crystal that really has none.", "With a U, an order of the d orbitals can distort a crystal far more than it really does."], "caution": "The crystal's structure or ground state is in some doubt; see the notes after the results.", "structure": {"cell": {"a": 4.648, "b": 4.678, "c": 5.712, "alpha": 90.54, "beta": 113.68, "gamma": 119.73}, "sites": [["Mg", "1a", 0, 0, 0], ["Fe", "1g", 0, 0.5, 0.5], ["C", "2i", 0.496, 0.7484, 0.2454], ["O", "2i", 0.2249, 0.2449, 0.7552], ["O", "2i", 0.2246, 0.4709, 0.2464], ["O", "2i", 0.4863, 0.0179, 0.2447]], "relaxed_in": "r²SCAN+U (U = 2.5 eV on Fe)", "starting_structure": "a calculated one from the Materials Project"}, "values": {"band_gap_eV": 4.01, "gap_type": "direct", "least_direct_gap_eV": 4.01, "sizes_of_the_largest_moments_within_atomic_spheres_μB": {"Fe": 3.52}}, "ground_state": {"method": "r²SCAN+U", "program": "dft", "energy_above_hull_meV_per_atom": 0, "band_gap_eV": 3.35, "magnetic_order": "antiferromagnetic", "kind_of_order_is_decided_in_this_method": false}, "notes_on_the_results": {"notes": ["The remaining notes are on the crystal's structure and ground state.", "The crystal's relaxation began in space group R-3 with 10 atoms in the primitive cell, and didn't keep that symmetry.", "The magnetic order is undecided, since the lowest states are too close to rank with confidence.", "The gap depends on the order: in r²SCAN+U and on the same k-points, another state, with a net moment of 4.0 μB per formula unit, has a gap that is 0.20 eV narrower."]}, "run_times": {"this_property": ["HSE06 single point with band energies (20 atoms, 30 k-points, bands at 7 k-points, spin-polarised): 49 s on 16 vCPUs (AMD EPYC)."]}}